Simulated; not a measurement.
{"formula": "WNiIr", "space_group": "Imm2", "property": "Mössbauer parameters", "of": {"nucleus": "193Ir"}, "method": {"name": "r²SCAN", "program": "dft", "known_error": "These runs use's own PAW data, which differ from the ground state's."}, "notes": ["Spin–orbit coupling is left out, which can move the gradients at and beside W and Ir. In our tests it moved some heavy elements' by next to nothing, and Bi's in Bi₂Se₃ by over half."], "structure": {"cell": {"a": 2.731, "b": 3.714, "c": 7.995}, "sites": [["W", "2a", 0, 0, 0], ["Ni", "2a", 0, 0, 0.3355], ["Ir", "2a", 0, 0, 0.6702]], "relaxed_in": "r²SCAN", "starting_structure": "a calculated one from the Alexandria database"}, "values": {"sites": {"Ir": {"isomer_shift_mm_per_s": 1.0, "quadrupole_splitting_mm_per_s": 1.63, "Vzz_1e21_V_per_m2": 10.5, "asymmetry": 0.23, "Vzz_axis": "along b"}}}, "ground_state": {"method": "r²SCAN", "program": "dft", "energy_above_hull_meV_per_atom": 45, "magnetic_order": "none"}, "notes_on_the_results": {"notes": ["The parameters are for atoms at rest. Velocities are for the γ ray of 73 keV. The splitting has the sign of eQVzz, for the ground level's tabulated quadrupole moment Q of +751 mb (Stone, IAEA, INDC(NDS)-0833, 2021).", "By Löwdin's projections in the DFT code, Ir's d orbitals hold 7.93 electrons, and dxy + dx²−y² − (dxz + dyz)/2 − dz² is +0.03, with z along the axis of Vzz. These counts move charge from anions to cations, so they compare only between sites with like neighbours, and to about 0.03 electron. A positive imbalance makes Vzz more positive, but uneven p orbitals, which aren't counted, often outweigh it.", "The isomer shift is against Ir metal, from the density at the nucleus by a straight line that is fitted to the measured shifts of 7 sites. So few sites make the known error itself unsure, and five of them are complex ions, which we calculated in salts of our own choice."]}, "run_times": {"this_property": ["r²SCAN single point with electric field gradients (3 atoms, 24,696 k-points): 5.5 min on 4 vCPUs (Intel Xeon).", "r²SCAN single point with electric field gradients on a coarser k-mesh as a check (3 atoms, 10,240 k-points): 62 s on 4 vCPUs (Intel Xeon).", "r²SCAN single point (3 atoms, 5,184 k-points): 45 s on 4 vCPUs (AMD EPYC).", "Together these used 29 vCPU-minutes."]}}